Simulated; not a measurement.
{"formula": "BeCdGe2P4", "space_group": "I-4", "property": "point defect", "of": {"defect": "Be on Ge's site", "site": ["Ge", "2b", 0, 0, 0.5]}, "method": {"name": "r²SCAN supercell at one k-point, searched from several starting structures in PBEsol, corrected for its size, and set against HSE06's band edges", "program": "VASP 6.6.1, with our DFT code for the band edges and the permittivity, and pydefect 0.10.1 for the correction"}, "notes": ["Charges from 0 to −2 were calculated, in a supercell of 48 atoms whose images lie 10.1 Å apart. There, at one mean-value k-point, away from Γ, VASP relaxed nine defect structures with PBEsol, and then, with r²SCAN, the best at each charge that the defect held. A relaxation stops, often at its first step in the second functional, once it is predicted to gain under 4 meV more in the first or 8 meV in the second, and that gain is counted. One that runs out of steps may have up to 50 meV left. The size correction (after Kumagai and Oba) uses a static permittivity of 12.0 to 12.4 by axis. Of two sites it is on the one that is lowest at a charge of −2, by 0.11 eV in PBEsol. Its other charges were started only there, and on another site its levels may differ.", "Only the nearest neighbours are listed, so longer bonds may be left out.", "The remaining notes are on the crystal's structure and ground state.", "The gap in r²SCAN is typically 20 to 30% too narrow, by our tests."], "caution": "Some of these results are doubtful; see the notes after them.", "values": {"host_band_gap_eV": 1.72, "stable_charges": [0, -1, -2], "further_charges_may_be_stable": true, "transition_levels": [{"charges": "0/-1", "above_valence_band_eV": null, "below_conduction_band_eV": null}, {"charges": "-1/-2", "above_valence_band_eV": 0.43, "below_conduction_band_eV": 1.28}], "formation_energy_with_fermi_level_at_valence_band_top_eV": {"0": null, "-1": 2.24, "-2": 2.67}, "formation_energy_with_fermi_level_in_mid_gap_eV": 0.96, "growth_for_these_energies": {"favours_the_defect": "most", "chemical_potentials_from_elements_at_0_K_eV": {"Be": -0.75, "Ge": -0.07}, "in_equilibrium_with": ["the phases into which the crystal would decompose, in its place", "solid BeGeP₂ from the Materials Project", "solid CdGeP₂ from the Materials Project", "solid CdP₂ from the Materials Project", "solid Cd₃P₂ from the Materials Project"]}, "opposite_growth": {"chemical_potentials_from_elements_at_0_K_eV": {"Be": -1.27, "Ge": 0.0}, "in_equilibrium_with": ["the phases into which the crystal would decompose, in its place", "solid BeGeP₂ from the Materials Project", "solid GeP from the Materials Project"], "adds_to_formation_energy_eV": 0.59}, "unpaired_electrons": {"-1": 1, "-2": 0}}, "structure": {"cell": {"a": 5.444, "c": 10.735}, "sites": [["Be", "2a", 0, 0, 0], ["Cd", "2c", 0, 0.5, 0.25], ["Ge", "2b", 0, 0, 0.5], ["Ge", "2d", 0, 0.5, 0.75], ["P", "8g", 0.2247, 0.2538, 0.8854]], "relaxed_in": "r²SCAN", "starting_structure": "a calculated one from the Open Quantum Materials Database"}, "ground_state": {"method": "r²SCAN", "program": "our DFT code", "energy_above_hull_meV_per_atom": 44, "magnetic_order": "none"}, "notes_on_the_results": {"notes": ["Aligned by the mean electrostatic potential, HSE06's valence-band top lies 0.28 eV below r²SCAN's, and its conduction-band bottom 0.18 eV above r²SCAN's, whose gap is 1.26 eV with the supercell's settings. Unless it is said below, a deep level stays put while those edges move, so its depth changes by that edge's shift.", "The level (0/−1) isn't given: a further hole may well be held like the one before it, but this method can't show how deeply. It isn't known whether the defect can turn positive. At a charge of −1 the hole has a wide orbital made of the band's own states, so that hole's energy is counted from the valence-band top, and moves with it from r²SCAN to HSE06.", "At a charge of −2, it has 4 P at 2.21 Å, where Ge had 4 P at 2.36 Å. At a charge of −1, with one unpaired electron, it has 4 P at 2.21 Å, where Ge had 4 P at 2.36 Å.", "These energies put the crystal 44 meV per atom above its competing phases of other formulas, so it is taken as level with them, which narrows the chemical potentials' range or fixes them.", "The following capture's numbers are only for information, and aren't settled, since a carrier has a wide orbital, which so small a cell confines. At a charge of −1 the defect can capture an electron from the conduction-band bottom, which frees 1.28 eV. The atoms then move, by 0.7 amu^½ Å in mass-weighted distance, and give 0.07 eV to phonons, so the emission peaks at 1.22 eV. Of that relaxation, 0.03 eV is the correction for the cell's size, mostly for the ions' polarisation beyond it. The motion and its forces are only those within the cell. They relax too little within the cell for the phonons' energy to be told from noise, but by a classical estimate the band is 0.14 eV wide at half its height at 300 K. As it came, that energy is 43 meV, for a Huang–Rhys factor of 1.6, which is only for information. The two states' parabolas cross 5.4 eV up, which is the classical barrier to capture without light. Any error in HSE06's gap passes into these energies.", "These numbers aren't settled, and are only for information. With the Fermi level at the valence-band top, the formation energy came out at 2.21 eV or less at a charge of 0. A bound isn't a run's energy, but that of the next charge with a weakly bound carrier added.", "With the Fermi level less than 0.38 eV below the conduction-band bottom its energy is below zero, so it would form until it had pushed the Fermi level back."], "on_the_method": {"known_error": "This sort of defect wasn't checked systematically, but donors' levels deeper than 0.1 eV were 0.4 eV from measured ones on average, and anion vacancies' 0.6 eV; formation energies were 0.5 eV off for Schottky and Frenkel pairs, nearly all in halides, and a like calculation of neutral oxygen vacancies was 0.8 eV off."}}, "run_times": {"this_property": ["Our DFT code, r²SCAN single point (8 atoms, 75 k-points): 9 s on 4 vCPUs (Intel Xeon Platinum 8259CL).", "Our DFT code, HSE06 single point with band energies (8 atoms, 5×5×5 k-mesh, bands at 4 k-points): 77 s on 16 vCPUs (Intel Xeon).", "Our DFT code, r²SCAN single point with band energies (8 atoms, 128 k-points, bands at 4 k-points): 9 s on 4 vCPUs (Intel Xeon).", "Our DFT code, r²SCAN DFPT Γ-point phonons, permittivity and Born charges with their ground state (8 atoms, 5×5×5 k-mesh, further k-points of its own for the field's response): 23 s on 16 vCPUs (AMD EPYC).", "pydefect, finite-size charge corrections, 10 runs: 2 to 3 s each on 4 vCPUs (AMD EPYC), summing to 23 s.", "Its runs, timed or not, include those on the perfect crystal, and any on an element, but not those behind its hull of competing phases."]}}